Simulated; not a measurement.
{"formula": "Ba3GdInS6", "space_group": "R-3c", "property": "surface energy and band edges", "of": {"face": "(1 0 -1 1)", "termination": "half a plane of In, with S at 0.34 Å beneath it as cut"}, "method": {"name": "r²SCAN+rVV10 on a slab, with HSE06 for the band edges that are marked so", "program": "dft", "known_error": "Magnets with a gap are untested, and on ten faces of other crystals ionisation energies were on average 0.8 eV too low in r²SCAN and 0.4 eV off in HSE06, and up to 1.7 and 1.1 too low."}, "notes": ["The slab was started in the crystal's magnetic order, and no other was tried at the face.", "The band edges are the crystal's own, and leave out the face's states in the gap.", "The moments are sizes, for each element's outermost atoms, however deep those lie. Each is within a sphere whose radius is about 0.4 of its atom's shortest bond, so a change in that bond at the face changes the value by that alone.", "The cut leaves half of one plane on each side, and a face that ends in a whole plane can have very different values.", "The cut breaks 11.4 Ba–S (3.16 to 3.30 Å), 4.3 In–S (2.63 Å) and 2.9 Gd–S (2.79 Å) bonds per nm², for the two new faces together.", "The slab's atoms weren't shaken in DFT, so any distortion that orders the orbitals at the face may have been missed. In our tests with a U on six faces whose ions have a choice of orbitals, shaking lowered two surface energies, by 12 and 23%.", "The slab is bare and stoichiometric. A learned potential (PET-OMat, with Tb for Gd) chose its cut and starting positions, from which r²SCAN+rVV10 relaxed it, with its middle held. A reconstruction may have been missed.", "The remaining notes are on the crystal's structure and ground state.", "The gap in r²SCAN+rVV10 is typically 20 to 30% too narrow, by our tests.", "r²SCAN+rVV10 can choose the wrong magnetic order, or give one to a crystal that really has none."], "caution": "Some of these results are doubtful; see the notes after them.", "structure": {"cell": {"a": 12.107, "c": 13.84}, "sites": [["Ba", "18e", 0.3805, 0, 0.25], ["Gd", "6a", 0, 0, 0.25], ["In", "6b", 0, 0, 0], ["S", "36f", 0.0274, 0.1841, 0.3836]], "relaxed_in": "r²SCAN+rVV10", "starting_structure": "a measured one from the Crystallography Open Database", "slab": {"atoms": 132, "thickness_A": 25.1, "surface_cell": {"a": 8.38, "b": 16.75, "gamma": 87.4}}}, "values": {"surface_energy_J_per_m2": 0.95, "ionisation_energy_eV": 5.86, "electron_affinity_eV": 3.0, "ionisation_energy_hse06_eV": 6.17, "electron_affinity_hse06_eV": 2.76, "gap_at_face_eV": 1.2, "filled_surface_states_above_valence_top_eV": 0.89, "empty_surface_states_below_conduction_bottom_eV": 0.77, "tensile_surface_stress_averaged_over_directions_N_per_m": 0.3, "outer_atoms_move_out_from_slab_middle_A": {"In": -0.31}, "moment_within_spheres_of_topmost_atoms_μB": {"Gd": 6.95}, "their_moment_within_spheres_in_the_crystal_μB": {"Gd": 6.97}}, "ground_state": {"method": "r²SCAN+rVV10", "program": "dft", "energy_above_hull_meV_per_atom": 0, "magnetic_order": "ferromagnetic", "kind_of_order_is_decided_in_this_method": false}, "notes_on_the_results": {"notes": ["Relaxing moves S atoms by up to 1.7 Å, so the values are of a face that has rearranged, and may no longer end as it was cut.", "Another cut of this face, which the learned potential puts about as low or lower, wasn't calculated to the end or failed a check.", "The remaining notes are on the crystal's structure and ground state.", "The magnetic order is undecided, since the lowest states are too close to rank with confidence."]}, "run_times": {"this_property": ["The learned potential PET-OMat, first guess at the structure, which DFT may not use (22 atoms): 10 s on 4 vCPUs (AMD EPYC).", "The learned potential PET-OMat, screening and relaxations of candidate slabs, 6 runs: from 10 s (at most 96 atoms) to 4.3 min (at most 96 atoms, 12 faces) on 16 vCPUs, summing to 12 min.", "r²SCAN+rVV10 relaxation in a fixed cell, 5 runs (spin-polarised, cell with vacuum): from 55 s (44 atoms, 4 k-points, 5 steps) to 3.8 min (88 atoms, 2 k-points, 12 steps) on 16 vCPUs (AMD EPYC), summing to 12 min.", "r²SCAN+rVV10 relaxation in a fixed cell, 3 runs (2 k-points, spin-polarised, cell with vacuum): from 2.7 min (132 atoms, 6 steps) to 4.4 min (198 atoms, 6 steps) on 32 vCPUs (AMD EPYC), summing to 11 min.", "r²SCAN+rVV10 single point, 22 runs (spin-polarised): from 9 s (22 atoms, 3×3×3 k-mesh) to 25 min (66 atoms, 49 k-points, cell with vacuum) on 16 vCPUs (AMD EPYC), summing to 87 min.", "r²SCAN+rVV10 single point, 2 runs (22 atoms, spin-polarised): 31 s (20 k-points) and 38 s (24 k-points) on 4 vCPUs (AMD EPYC).", "r²SCAN+rVV10 single point, 3 runs (spin-polarised, cell with vacuum): from 2.8 min (198 atoms, 2 k-points) to 30 min (110 atoms, 25 k-points) on 32 vCPUs, summing to 49 min.", "r²SCAN+rVV10 single point with band energies, 4 runs (spin-polarised): from 11 s (22 atoms, 3×3×3 k-mesh, bands at 1 k-point) to 19 min (198 atoms, 2 k-points, bands at 9 k-points, cell with vacuum) on 16 vCPUs (AMD EPYC), summing to 37 min.", "r²SCAN+rVV10 single point with band energies (198 atoms, 2 k-points, bands at 9 k-points, spin-polarised, cell with vacuum): 8.8 min on 32 vCPUs (AMD EPYC).", "HSE06 single point with band energies (22 atoms, 3×3×3 k-mesh, bands at 2 k-points, spin-polarised): 83 s on 16 vCPUs (AMD EPYC).", "HSE06 single point, 4 runs (spin-polarised, cell with vacuum): from 2.8 min (44 atoms, 4 k-points) to 8.6 min (132 atoms, 1 k-point) on 16 vCPUs (AMD EPYC), summing to 24 min.", "Together these used 83 vCPU-hours.", "These runs were for 8 cuts of its faces together."]}}